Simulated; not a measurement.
{"formula": "MnRu5Ir6", "space_group": "Cmmm", "property": "Mössbauer parameters", "of": {"nucleus": "99Ru"}, "method": {"name": "r²SCAN", "program": "dft", "known_error": "In our tests its isomer shifts missed 11 measured ones by 0.06 mm/s on average, of a range of 1.9."}, "notes": ["The parameters are for atoms at rest. Velocities are for the γ ray of 89.4 keV. The coupling is eQVzz, for the excited level's tabulated quadrupole moment Q of +231 mb (Stone, IAEA, INDC(NDS)-0833, 2021). A site's number counts its element's sites in the structure's order.", "The hyperfine field rests on the calculated magnetic order, leaves out its orbital and dipolar parts, which can be as large, and isn't given as a value. In our tests on two oxides, with parallel spins, it was 0.9 and 2.9 times the measured one.", "The isomer shift is against Ru metal, from the density at the nucleus by a straight line that is fitted to the measured shifts of 11 sites. Four of those are complex ions, which we calculated in salts of our own choice. We haven't compared this nucleus's calculated couplings with measured ones.", "Spin–orbit coupling is left out, which can move the gradients at and beside Ir. In our tests it moved some heavy elements' by next to nothing, and Bi's in Bi₂Se₃ by over half.", "The gradients are those of the magnetic state, whose order, uneven filling of the orbitals or slight distortion can give a site a gradient or an asymmetry that the structure's symmetry forbids.", "The remaining notes are on the crystal's structure and ground state.", "A non-collinear magnetic order, of which none was calculated, may be lower.", "r²SCAN can give a metal moments that are too large, or that the real one lacks, and can choose the wrong order."], "structure": {"cell": {"a": 3.809, "b": 11.464, "c": 7.619}, "sites": [["Mn", "2a", 0, 0, 0], ["Ru", "2d", 0, 0, 0.5], ["Ru", "4i", 0, 0.3285, 0], ["Ru", "4j", 0, 0.3327, 0.5], ["Ir", "4l", 0, 0.5, 0.2532], ["Ir", "8n", 0, 0.1669, 0.2501]], "relaxed_in": "r²SCAN", "starting_structure": "a calculated one from the Alexandria database"}, "values": {"sites": {"Ru1": {"isomer_shift_mm_per_s": -0.1, "quadrupole_coupling_mm_per_s": -0.15, "Vzz_1e21_V_per_m2": -1.9, "asymmetry": 0.49, "Vzz_axis": "along c", "contact_hyperfine_field_T": null}, "Ru2": {"isomer_shift_mm_per_s": -0.11, "quadrupole_coupling_mm_per_s": 0.13, "Vzz_1e21_V_per_m2": 1.67, "asymmetry": 0.18, "Vzz_axis": "along a", "contact_hyperfine_field_T": null}, "Ru3": {"isomer_shift_mm_per_s": -0.12, "quadrupole_coupling_mm_per_s": 0.04, "Vzz_1e21_V_per_m2": 0.49, "asymmetry": 0.59, "Vzz_axis": "along b", "contact_hyperfine_field_T": null}}, "mean_isomer_shift_mm_per_s": -0.11}, "ground_state": {"method": "r²SCAN", "program": "dft", "energy_above_hull_meV_per_atom": 39, "magnetic_order": "antiferromagnetic"}, "notes_on_the_results": {"notes": ["At Ru1, a coarser mesh of k-points changes the quadrupole coupling by 0.02 mm/s.", "At Ru1 the calculation gives a contact hyperfine field of zero.", "At Ru2 the calculation gives a contact hyperfine field of size 6.0 T.", "At Ru3, a coarser mesh of k-points changes the quadrupole coupling by 0.01 mm/s.", "At Ru3 the calculation gives a contact hyperfine field of zero.", "By Löwdin's projections, Ru1's d orbitals hold 7.19 electrons, and dxy + dx²−y² − (dxz + dyz)/2 − dz² is −0.02, with z along the axis of Vzz; Ru2's d orbitals hold 7.24 electrons, and dxy + dx²−y² − (dxz + dyz)/2 − dz² is +0.02, with z along the axis of Vzz; Ru3's d orbitals hold 7.21 electrons, and dxy + dx²−y² − (dxz + dyz)/2 − dz² is +0.01, with z along the axis of Vzz. These counts move charge from anions to cations, so they compare only between sites with like neighbours, and to about 0.03 electron. A positive imbalance makes Vzz more positive, but uneven p orbitals, which aren't counted, often outweigh it."]}, "run_times": {"this_property": ["r²SCAN single point with electric field gradients, 2 runs (24 atoms, spin-polarised): 76 s (576 k-points) and 1.7 min (324 k-points) on 16 vCPUs (AMD EPYC).", "r²SCAN single point (24 atoms, 324 k-points, spin-polarised): 1.7 min on 16 vCPUs (AMD EPYC).", "Together these used 75 vCPU-minutes."]}}